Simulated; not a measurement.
{"series": "Gases splitting across Si–O in amorphous SiO₂", "what_changes": "the gas", "about": "These values are gathered from the members' own records, and the series may have further members that aren't given here. A pair of members is compared in the methods that have both. The methods disagree on it if two put it in opposite orders, each by more than any stated margin, and it's otherwise too close to tell if one is within that margin. Signs are counted likewise. A percentage is null where the mean size is within the margin. Agreement between methods doesn't show that they're right.", "quantities": [{"quantity": "the lowest top over the free gas, in eV", "methods_and_checks": ["Plane-wave PAW DFT in VASP 6.6.1, at Γ, in periodic amorphous cells with no surface, which a learned potential quenched or annealed and DFT relaxed. The learned potential PET-MAD searched the bonds, and r²SCAN+rVV10 repeated a few. The other methods are single points at its structures. A molecule H–Y splits across a bond M–X, to give M–Y and X–H. It reacts, with no second one to help it, and energies have no zero-point term. A top is a path's highest saddle, and its barrier counts from the lowest minimum found before it, inside the film. A lowest value is among the few bonds that DFT repeated, and a typical one is a mean over about three near the potential's median. Energies over the free gas include the strain of making room in a cell of fixed volume, which a surface would spare, and which can outweigh the bonds' own energies in a dense film or for a large molecule. At a metal, Y usually ends among several cations, of which M is only one and needn't be the nearest, so a film's different bonds can give much the same products. In a silicate X may have no second Si, so that the reaction there cuts no bridge between two Si. These reactions missed our thin check against measurements: the lowest energies of reaction were about 1.1 eV (530%) too low, the measured ones lay between our lowest and typical ones, and one of three orders was wrong. In small molecules all four functionals put such tops about 0.2 eV (15%) under CCSD(T)'s, so their agreement doesn't bound the error. A typical value is also unsure by about 0.2 eV (11 to 27%), from the choice of bonds. In films with a metal, a harder search moved values by up to 0.4 eV (about half their size), and a large molecule's typical ones by far more."], "members": [{"member": "H₂", "r²SCAN+rVV10": 1.96, "r²SCAN": 2.06, "rev-vdW-DF2": 1.98, "PBE0-D3(BJ)": 1.93}, {"member": "NH₃", "r²SCAN+rVV10": 0.21, "r²SCAN": 0.48, "rev-vdW-DF2": 0.31, "PBE0-D3(BJ)": 0.24}, {"member": "H₂O", "note": "M and X stay bonded.", "r²SCAN+rVV10": 0.35, "r²SCAN": 0.55, "rev-vdW-DF2": 0.37, "PBE0-D3(BJ)": 0.47}, {"member": "CH₃OH", "r²SCAN+rVV10": 0.18, "r²SCAN": 0.52, "rev-vdW-DF2": 0.26, "PBE0-D3(BJ)": 0.24}, {"member": "HF", "r²SCAN+rVV10": 0.44, "r²SCAN": 0.57, "rev-vdW-DF2": 0.49, "PBE0-D3(BJ)": 0.57}, {"member": "H₂S", "r²SCAN+rVV10": 1.0, "r²SCAN": 1.32, "rev-vdW-DF2": 0.95, "PBE0-D3(BJ)": 0.97}, {"member": "HCl", "note": "The path's stretches weren't all joined by saddles' own descents, so it may have a further hump.", "r²SCAN+rVV10": 0.68, "r²SCAN": 0.96, "rev-vdW-DF2": 0.58, "PBE0-D3(BJ)": 0.7}, {"member": "HBr", "r²SCAN+rVV10": 0.57, "r²SCAN": 0.88, "rev-vdW-DF2": 0.59, "PBE0-D3(BJ)": 0.54}], "agreement": {"margin": 0.1, "all methods": {"on_each_member's_sign": {"agree": 8, "disagree": 0}, "on_each_pair's_order": {"agree": 18, "disagree": 0, "too_close_to_tell": 10}}, "r²SCAN against r²SCAN+rVV10": {"on_each_member's_sign": {"agree": 8, "disagree": 0}, "on_each_pair's_order": {"agree": 21, "disagree": 0, "too_close_to_tell": 7}, "mean_difference": 0.244, "mean_absolute_difference_as_percent_of_the_mean_size": 36.2, "mean_absolute_difference_in_changes_between_members_as_percent_of_their_mean_size": 16.9}, "rev-vdW-DF2 against r²SCAN+rVV10": {"on_each_member's_sign": {"agree": 8, "disagree": 0}, "on_each_pair's_order": {"agree": 22, "disagree": 0, "too_close_to_tell": 6}, "mean_difference": 0.0175, "mean_absolute_difference_as_percent_of_the_mean_size": 8.2, "mean_absolute_difference_in_changes_between_members_as_percent_of_their_mean_size": 12.2}, "PBE0-D3(BJ) against r²SCAN+rVV10": {"on_each_member's_sign": {"agree": 8, "disagree": 0}, "on_each_pair's_order": {"agree": 24, "disagree": 0, "too_close_to_tell": 4}, "mean_difference": 0.0337, "mean_absolute_difference_as_percent_of_the_mean_size": 8.3, "mean_absolute_difference_in_changes_between_members_as_percent_of_their_mean_size": 12.3}}}, {"quantity": "the barrier at the bond with the lowest top, in eV", "methods_and_checks": ["Plane-wave PAW DFT in VASP 6.6.1, at Γ, in periodic amorphous cells with no surface, which a learned potential quenched or annealed and DFT relaxed. The learned potential PET-MAD searched the bonds, and r²SCAN+rVV10 repeated a few. The other methods are single points at its structures. A molecule H–Y splits across a bond M–X, to give M–Y and X–H. It reacts, with no second one to help it, and energies have no zero-point term. A top is a path's highest saddle, and its barrier counts from the lowest minimum found before it, inside the film. A lowest value is among the few bonds that DFT repeated, and a typical one is a mean over about three near the potential's median. Energies over the free gas include the strain of making room in a cell of fixed volume, which a surface would spare, and which can outweigh the bonds' own energies in a dense film or for a large molecule. At a metal, Y usually ends among several cations, of which M is only one and needn't be the nearest, so a film's different bonds can give much the same products. In a silicate X may have no second Si, so that the reaction there cuts no bridge between two Si. These reactions missed our thin check against measurements: the lowest energies of reaction were about 1.1 eV (530%) too low, the measured ones lay between our lowest and typical ones, and one of three orders was wrong. In small molecules all four functionals put such tops about 0.2 eV (15%) under CCSD(T)'s, so their agreement doesn't bound the error. A typical value is also unsure by about 0.2 eV (11 to 27%), from the choice of bonds. In films with a metal, a harder search moved values by up to 0.4 eV (about half their size), and a large molecule's typical ones by far more."], "members": [{"member": "H₂", "r²SCAN+rVV10": 1.89, "r²SCAN": 1.88, "rev-vdW-DF2": 1.89, "PBE0-D3(BJ)": 1.87}, {"member": "NH₃", "r²SCAN+rVV10": 0.53, "r²SCAN": 0.53, "rev-vdW-DF2": 0.52, "PBE0-D3(BJ)": 0.54}, {"member": "H₂O", "note": "M and X stay bonded.", "r²SCAN+rVV10": 0.79, "r²SCAN": 0.79, "rev-vdW-DF2": 0.7, "PBE0-D3(BJ)": 0.8}, {"member": "CH₃OH", "r²SCAN+rVV10": 0.84, "r²SCAN": 0.81, "rev-vdW-DF2": 0.79, "PBE0-D3(BJ)": 0.82}, {"member": "HF", "r²SCAN+rVV10": 0.9, "r²SCAN": 0.89, "rev-vdW-DF2": 0.84, "PBE0-D3(BJ)": 0.89}, {"member": "H₂S", "r²SCAN+rVV10": 1.41, "r²SCAN": 1.4, "rev-vdW-DF2": 1.26, "PBE0-D3(BJ)": 1.38}, {"member": "HCl", "note": "The path's stretches weren't all joined by saddles' own descents, so it may have a further hump.", "r²SCAN+rVV10": 1.02, "r²SCAN": 1.03, "rev-vdW-DF2": 0.85, "PBE0-D3(BJ)": 1.01}, {"member": "HBr", "r²SCAN+rVV10": 0.9, "r²SCAN": 0.89, "rev-vdW-DF2": 0.84, "PBE0-D3(BJ)": 0.88}], "agreement": {"margin": 0.1, "all methods": {"on_each_member's_sign": {"agree": 8, "disagree": 0}, "on_each_pair's_order": {"agree": 19, "disagree": 0, "too_close_to_tell": 9}}, "r²SCAN against r²SCAN+rVV10": {"on_each_member's_sign": {"agree": 8, "disagree": 0}, "on_each_pair's_order": {"agree": 22, "disagree": 0, "too_close_to_tell": 6}, "mean_difference": -0.0075, "mean_absolute_difference_as_percent_of_the_mean_size": 1.0, "mean_absolute_difference_in_changes_between_members_as_percent_of_their_mean_size": 2.7}, "rev-vdW-DF2 against r²SCAN+rVV10": {"on_each_member's_sign": {"agree": 8, "disagree": 0}, "on_each_pair's_order": {"agree": 21, "disagree": 0, "too_close_to_tell": 7}, "mean_difference": -0.0738, "mean_absolute_difference_as_percent_of_the_mean_size": 7.1, "mean_absolute_difference_in_changes_between_members_as_percent_of_their_mean_size": 15.3}, "PBE0-D3(BJ) against r²SCAN+rVV10": {"on_each_member's_sign": {"agree": 8, "disagree": 0}, "on_each_pair's_order": {"agree": 22, "disagree": 0, "too_close_to_tell": 6}, "mean_difference": -0.0112, "mean_absolute_difference_as_percent_of_the_mean_size": 1.6, "mean_absolute_difference_in_changes_between_members_as_percent_of_their_mean_size": 3.6}}}, {"quantity": "the lowest energy of reaction, in eV", "methods_and_checks": ["Plane-wave PAW DFT in VASP 6.6.1, at Γ, in periodic amorphous cells with no surface, which a learned potential quenched or annealed and DFT relaxed. The learned potential PET-MAD searched the bonds, and r²SCAN+rVV10 repeated a few. The other methods are single points at its structures. A molecule H–Y splits across a bond M–X, to give M–Y and X–H. It reacts, with no second one to help it, and energies have no zero-point term. A top is a path's highest saddle, and its barrier counts from the lowest minimum found before it, inside the film. A lowest value is among the few bonds that DFT repeated, and a typical one is a mean over about three near the potential's median. Energies over the free gas include the strain of making room in a cell of fixed volume, which a surface would spare, and which can outweigh the bonds' own energies in a dense film or for a large molecule. At a metal, Y usually ends among several cations, of which M is only one and needn't be the nearest, so a film's different bonds can give much the same products. In a silicate X may have no second Si, so that the reaction there cuts no bridge between two Si. These reactions missed our thin check against measurements: the lowest energies of reaction were about 1.1 eV (530%) too low, the measured ones lay between our lowest and typical ones, and one of three orders was wrong. In small molecules all four functionals put such tops about 0.2 eV (15%) under CCSD(T)'s, so their agreement doesn't bound the error. A typical value is also unsure by about 0.2 eV (11 to 27%), from the choice of bonds. In films with a metal, a harder search moved values by up to 0.4 eV (about half their size), and a large molecule's typical ones by far more."], "members": [{"member": "H₂", "r²SCAN+rVV10": 0.27, "r²SCAN": 0.35, "rev-vdW-DF2": 0.31, "PBE0-D3(BJ)": 0.15}, {"member": "NH₃", "r²SCAN+rVV10": -0.37, "r²SCAN": -0.15, "rev-vdW-DF2": -0.21, "PBE0-D3(BJ)": -0.42}, {"member": "H₂O", "r²SCAN+rVV10": -0.89, "r²SCAN": -0.69, "rev-vdW-DF2": -0.68, "PBE0-D3(BJ)": -0.8}, {"member": "CH₃OH", "r²SCAN+rVV10": -1.03, "r²SCAN": -0.68, "rev-vdW-DF2": -0.86, "PBE0-D3(BJ)": -1.0}, {"member": "HF", "r²SCAN+rVV10": -1.2, "r²SCAN": -1.06, "rev-vdW-DF2": -0.98, "PBE0-D3(BJ)": -1.07}, {"member": "H₂S", "r²SCAN+rVV10": -0.04, "r²SCAN": 0.25, "rev-vdW-DF2": 0.01, "PBE0-D3(BJ)": -0.14}, {"member": "HCl", "r²SCAN+rVV10": -0.41, "r²SCAN": -0.15, "rev-vdW-DF2": -0.27, "PBE0-D3(BJ)": -0.45}, {"member": "HBr", "r²SCAN+rVV10": -0.32, "r²SCAN": -0.01, "rev-vdW-DF2": -0.2, "PBE0-D3(BJ)": -0.43}], "agreement": {"margin": 0.1, "all methods": {"on_each_member's_sign": {"agree": 6, "disagree": 1, "too_close_to_tell": 1}, "on_each_pair's_order": {"agree": 22, "disagree": 0, "too_close_to_tell": 6}}, "r²SCAN against r²SCAN+rVV10": {"on_each_member's_sign": {"agree": 6, "disagree": 0, "too_close_to_tell": 2}, "on_each_pair's_order": {"agree": 23, "disagree": 0, "too_close_to_tell": 5}, "mean_difference": 0.231, "mean_absolute_difference_as_percent_of_the_mean_size": 40.8, "mean_absolute_difference_in_changes_between_members_as_percent_of_their_mean_size": 18.0}, "rev-vdW-DF2 against r²SCAN+rVV10": {"on_each_member's_sign": {"agree": 7, "disagree": 0, "too_close_to_tell": 1}, "on_each_pair's_order": {"agree": 25, "disagree": 0, "too_close_to_tell": 3}, "mean_difference": 0.139, "mean_absolute_difference_as_percent_of_the_mean_size": 24.5, "mean_absolute_difference_in_changes_between_members_as_percent_of_their_mean_size": 13.1}, "PBE0-D3(BJ) against r²SCAN+rVV10": {"on_each_member's_sign": {"agree": 7, "disagree": 0, "too_close_to_tell": 1}, "on_each_pair's_order": {"agree": 24, "disagree": 0, "too_close_to_tell": 4}, "mean_difference": -0.0213, "mean_absolute_difference_as_percent_of_the_mean_size": 14.8, "mean_absolute_difference_in_changes_between_members_as_percent_of_their_mean_size": 18.5}}}, {"quantity": "a typical top over the free gas, in eV", "methods_and_checks": ["Plane-wave PAW DFT in VASP 6.6.1, at Γ, in periodic amorphous cells with no surface, which a learned potential quenched or annealed and DFT relaxed. The learned potential PET-MAD searched the bonds, and r²SCAN+rVV10 repeated a few. The other methods are single points at its structures. A molecule H–Y splits across a bond M–X, to give M–Y and X–H. It reacts, with no second one to help it, and energies have no zero-point term. A top is a path's highest saddle, and its barrier counts from the lowest minimum found before it, inside the film. A lowest value is among the few bonds that DFT repeated, and a typical one is a mean over about three near the potential's median. Energies over the free gas include the strain of making room in a cell of fixed volume, which a surface would spare, and which can outweigh the bonds' own energies in a dense film or for a large molecule. At a metal, Y usually ends among several cations, of which M is only one and needn't be the nearest, so a film's different bonds can give much the same products. In a silicate X may have no second Si, so that the reaction there cuts no bridge between two Si. These reactions missed our thin check against measurements: the lowest energies of reaction were about 1.1 eV (530%) too low, the measured ones lay between our lowest and typical ones, and one of three orders was wrong. In small molecules all four functionals put such tops about 0.2 eV (15%) under CCSD(T)'s, so their agreement doesn't bound the error. A typical value is also unsure by about 0.2 eV (11 to 27%), from the choice of bonds. In films with a metal, a harder search moved values by up to 0.4 eV (about half their size), and a large molecule's typical ones by far more."], "members": [{"member": "H₂", "note": "It's over 3 bonds.", "r²SCAN+rVV10": 2.64, "r²SCAN": 2.74, "rev-vdW-DF2": 2.57, "PBE0-D3(BJ)": 2.61}, {"member": "NH₃", "note": "It's over 3 bonds.", "r²SCAN+rVV10": 1.72, "r²SCAN": 1.97, "rev-vdW-DF2": 1.62, "PBE0-D3(BJ)": 1.76}, {"member": "H₂O", "note": "It's over 3 bonds.", "r²SCAN+rVV10": 1.22, "r²SCAN": 1.43, "rev-vdW-DF2": 1.22, "PBE0-D3(BJ)": 1.33}, {"member": "CH₃OH", "note": "It's over 3 bonds.", "r²SCAN+rVV10": 1.28, "r²SCAN": 1.67, "rev-vdW-DF2": 1.25, "PBE0-D3(BJ)": 1.38}, {"member": "HF", "note": "It's over 3 bonds.", "r²SCAN+rVV10": 0.87, "r²SCAN": 1.03, "rev-vdW-DF2": 0.91, "PBE0-D3(BJ)": 1.05}, {"member": "H₂S", "note": "It's over 3 bonds.", "r²SCAN+rVV10": 1.99, "r²SCAN": 2.34, "rev-vdW-DF2": 1.87, "PBE0-D3(BJ)": 2.0}, {"member": "HCl", "note": "It's over 3 bonds. M and X stay bonded at 1 of them.", "r²SCAN+rVV10": 1.56, "r²SCAN": 1.84, "rev-vdW-DF2": 1.5, "PBE0-D3(BJ)": 1.6}, {"member": "HBr", "note": "It's over 3 bonds. M and X stay bonded at 1 of them.", "r²SCAN+rVV10": 1.65, "r²SCAN": 1.98, "rev-vdW-DF2": 1.65, "PBE0-D3(BJ)": 1.64}], "agreement": {"margin": 0.1, "all methods": {"on_each_member's_sign": {"agree": 8, "disagree": 0}, "on_each_pair's_order": {"agree": 25, "disagree": 0, "too_close_to_tell": 3}}, "r²SCAN against r²SCAN+rVV10": {"on_each_member's_sign": {"agree": 8, "disagree": 0}, "on_each_pair's_order": {"agree": 25, "disagree": 0, "too_close_to_tell": 3}, "mean_difference": 0.259, "mean_absolute_difference_as_percent_of_the_mean_size": 16.0, "mean_absolute_difference_in_changes_between_members_as_percent_of_their_mean_size": 19.1}, "rev-vdW-DF2 against r²SCAN+rVV10": {"on_each_member's_sign": {"agree": 8, "disagree": 0}, "on_each_pair's_order": {"agree": 25, "disagree": 0, "too_close_to_tell": 3}, "mean_difference": -0.0425, "mean_absolute_difference_as_percent_of_the_mean_size": 3.2, "mean_absolute_difference_in_changes_between_members_as_percent_of_their_mean_size": 10.5}, "PBE0-D3(BJ) against r²SCAN+rVV10": {"on_each_member's_sign": {"agree": 8, "disagree": 0}, "on_each_pair's_order": {"agree": 25, "disagree": 0, "too_close_to_tell": 3}, "mean_difference": 0.055, "mean_absolute_difference_as_percent_of_the_mean_size": 4.0, "mean_absolute_difference_in_changes_between_members_as_percent_of_their_mean_size": 13.3}}}, {"quantity": "a typical barrier, in eV", "methods_and_checks": ["Plane-wave PAW DFT in VASP 6.6.1, at Γ, in periodic amorphous cells with no surface, which a learned potential quenched or annealed and DFT relaxed. The learned potential PET-MAD searched the bonds, and r²SCAN+rVV10 repeated a few. The other methods are single points at its structures. A molecule H–Y splits across a bond M–X, to give M–Y and X–H. It reacts, with no second one to help it, and energies have no zero-point term. A top is a path's highest saddle, and its barrier counts from the lowest minimum found before it, inside the film. A lowest value is among the few bonds that DFT repeated, and a typical one is a mean over about three near the potential's median. Energies over the free gas include the strain of making room in a cell of fixed volume, which a surface would spare, and which can outweigh the bonds' own energies in a dense film or for a large molecule. At a metal, Y usually ends among several cations, of which M is only one and needn't be the nearest, so a film's different bonds can give much the same products. In a silicate X may have no second Si, so that the reaction there cuts no bridge between two Si. These reactions missed our thin check against measurements: the lowest energies of reaction were about 1.1 eV (530%) too low, the measured ones lay between our lowest and typical ones, and one of three orders was wrong. In small molecules all four functionals put such tops about 0.2 eV (15%) under CCSD(T)'s, so their agreement doesn't bound the error. A typical value is also unsure by about 0.2 eV (11 to 27%), from the choice of bonds. In films with a metal, a harder search moved values by up to 0.4 eV (about half their size), and a large molecule's typical ones by far more."], "members": [{"member": "H₂", "note": "It's over 3 bonds.", "r²SCAN+rVV10": 2.74, "r²SCAN": 2.76, "rev-vdW-DF2": 2.66, "PBE0-D3(BJ)": 2.73}, {"member": "NH₃", "note": "It's over 3 bonds.", "r²SCAN+rVV10": 2.15, "r²SCAN": 2.15, "rev-vdW-DF2": 1.94, "PBE0-D3(BJ)": 2.17}, {"member": "H₂O", "note": "It's over 3 bonds.", "r²SCAN+rVV10": 1.69, "r²SCAN": 1.69, "rev-vdW-DF2": 1.56, "PBE0-D3(BJ)": 1.67}, {"member": "CH₃OH", "note": "It's over 3 bonds.", "r²SCAN+rVV10": 1.55, "r²SCAN": 1.56, "rev-vdW-DF2": 1.35, "PBE0-D3(BJ)": 1.55}, {"member": "HF", "note": "It's over 3 bonds.", "r²SCAN+rVV10": 1.31, "r²SCAN": 1.32, "rev-vdW-DF2": 1.25, "PBE0-D3(BJ)": 1.36}, {"member": "H₂S", "note": "It's over 3 bonds.", "r²SCAN+rVV10": 2.09, "r²SCAN": 2.09, "rev-vdW-DF2": 1.87, "PBE0-D3(BJ)": 2.09}, {"member": "HCl", "note": "It's over 3 bonds. M and X stay bonded at 1 of them.", "r²SCAN+rVV10": 1.82, "r²SCAN": 1.84, "rev-vdW-DF2": 1.69, "PBE0-D3(BJ)": 1.84}, {"member": "HBr", "note": "It's over 3 bonds. M and X stay bonded at 1 of them.", "r²SCAN+rVV10": 1.74, "r²SCAN": 1.74, "rev-vdW-DF2": 1.66, "PBE0-D3(BJ)": 1.72}], "agreement": {"margin": 0.1, "all methods": {"on_each_member's_sign": {"agree": 8, "disagree": 0}, "on_each_pair's_order": {"agree": 24, "disagree": 0, "too_close_to_tell": 4}}, "r²SCAN against r²SCAN+rVV10": {"on_each_member's_sign": {"agree": 8, "disagree": 0}, "on_each_pair's_order": {"agree": 25, "disagree": 0, "too_close_to_tell": 3}, "mean_difference": 0.0075, "mean_absolute_difference_as_percent_of_the_mean_size": 0.4, "mean_absolute_difference_in_changes_between_members_as_percent_of_their_mean_size": 2.0}, "rev-vdW-DF2 against r²SCAN+rVV10": {"on_each_member's_sign": {"agree": 8, "disagree": 0}, "on_each_pair's_order": {"agree": 24, "disagree": 0, "too_close_to_tell": 4}, "mean_difference": -0.139, "mean_absolute_difference_as_percent_of_the_mean_size": 7.4, "mean_absolute_difference_in_changes_between_members_as_percent_of_their_mean_size": 14.9}, "PBE0-D3(BJ) against r²SCAN+rVV10": {"on_each_member's_sign": {"agree": 8, "disagree": 0}, "on_each_pair's_order": {"agree": 25, "disagree": 0, "too_close_to_tell": 3}, "mean_difference": 0.005, "mean_absolute_difference_as_percent_of_the_mean_size": 0.9, "mean_absolute_difference_in_changes_between_members_as_percent_of_their_mean_size": 5.5}}}, {"quantity": "a typical energy of reaction, in eV", "methods_and_checks": ["Plane-wave PAW DFT in VASP 6.6.1, at Γ, in periodic amorphous cells with no surface, which a learned potential quenched or annealed and DFT relaxed. The learned potential PET-MAD searched the bonds, and r²SCAN+rVV10 repeated a few. The other methods are single points at its structures. A molecule H–Y splits across a bond M–X, to give M–Y and X–H. It reacts, with no second one to help it, and energies have no zero-point term. A top is a path's highest saddle, and its barrier counts from the lowest minimum found before it, inside the film. A lowest value is among the few bonds that DFT repeated, and a typical one is a mean over about three near the potential's median. Energies over the free gas include the strain of making room in a cell of fixed volume, which a surface would spare, and which can outweigh the bonds' own energies in a dense film or for a large molecule. At a metal, Y usually ends among several cations, of which M is only one and needn't be the nearest, so a film's different bonds can give much the same products. In a silicate X may have no second Si, so that the reaction there cuts no bridge between two Si. These reactions missed our thin check against measurements: the lowest energies of reaction were about 1.1 eV (530%) too low, the measured ones lay between our lowest and typical ones, and one of three orders was wrong. In small molecules all four functionals put such tops about 0.2 eV (15%) under CCSD(T)'s, so their agreement doesn't bound the error. A typical value is also unsure by about 0.2 eV (11 to 27%), from the choice of bonds. In films with a metal, a harder search moved values by up to 0.4 eV (about half their size), and a large molecule's typical ones by far more."], "members": [{"member": "H₂", "note": "It's over 3 bonds.", "r²SCAN+rVV10": 1.5, "r²SCAN": 1.61, "rev-vdW-DF2": 1.48, "PBE0-D3(BJ)": 1.41}, {"member": "NH₃", "note": "It's over 3 bonds.", "r²SCAN+rVV10": 0.97, "r²SCAN": 1.23, "rev-vdW-DF2": 0.94, "PBE0-D3(BJ)": 1.01}, {"member": "H₂O", "note": "It's over 3 bonds.", "r²SCAN+rVV10": 0.45, "r²SCAN": 0.68, "rev-vdW-DF2": 0.52, "PBE0-D3(BJ)": 0.59}, {"member": "CH₃OH", "note": "It's over 3 bonds.", "r²SCAN+rVV10": 0.54, "r²SCAN": 0.94, "rev-vdW-DF2": 0.53, "PBE0-D3(BJ)": 0.68}, {"member": "HF", "note": "It's over 3 bonds.", "r²SCAN+rVV10": 0.2, "r²SCAN": 0.37, "rev-vdW-DF2": 0.28, "PBE0-D3(BJ)": 0.4}, {"member": "H₂S", "note": "It's over 3 bonds.", "r²SCAN+rVV10": 1.44, "r²SCAN": 1.79, "rev-vdW-DF2": 1.36, "PBE0-D3(BJ)": 1.39}, {"member": "HCl", "note": "It's over 3 bonds. M and X stay bonded at 1 of them.", "r²SCAN+rVV10": 1.13, "r²SCAN": 1.41, "rev-vdW-DF2": 1.07, "PBE0-D3(BJ)": 1.15}, {"member": "HBr", "note": "It's over 3 bonds. M and X stay bonded at 1 of them.", "r²SCAN+rVV10": 1.22, "r²SCAN": 1.55, "rev-vdW-DF2": 1.22, "PBE0-D3(BJ)": 1.18}], "agreement": {"margin": 0.1, "all methods": {"on_each_member's_sign": {"agree": 8, "disagree": 0}, "on_each_pair's_order": {"agree": 24, "disagree": 1, "too_close_to_tell": 3}}, "r²SCAN against r²SCAN+rVV10": {"on_each_member's_sign": {"agree": 8, "disagree": 0}, "on_each_pair's_order": {"agree": 24, "disagree": 0, "too_close_to_tell": 4}, "mean_difference": 0.266, "mean_absolute_difference_as_percent_of_the_mean_size": 28.6, "mean_absolute_difference_in_changes_between_members_as_percent_of_their_mean_size": 20.0}, "rev-vdW-DF2 against r²SCAN+rVV10": {"on_each_member's_sign": {"agree": 8, "disagree": 0}, "on_each_pair's_order": {"agree": 25, "disagree": 0, "too_close_to_tell": 3}, "mean_difference": -0.00625, "mean_absolute_difference_as_percent_of_the_mean_size": 4.7, "mean_absolute_difference_in_changes_between_members_as_percent_of_their_mean_size": 11.5}, "PBE0-D3(BJ) against r²SCAN+rVV10": {"on_each_member's_sign": {"agree": 8, "disagree": 0}, "on_each_pair's_order": {"agree": 25, "disagree": 0, "too_close_to_tell": 3}, "mean_difference": 0.045, "mean_absolute_difference_as_percent_of_the_mean_size": 9.7, "mean_absolute_difference_in_changes_between_members_as_percent_of_their_mean_size": 21.8}}}]}